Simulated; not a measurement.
{"formula": "AgAl11O17", "space_group": "Ama2", "property": "spin–orbit splittings at the band edges", "method": {"name": "r²SCAN with spin–orbit coupling", "program": "dft", "known_error": "In our tests on 11 semiconductors with no atom heavier than tellurium, r²SCAN's split-off energies were typically 5% under the measured ones (in Carrier and Wei, arXiv:cond-mat/0403409), while its gaps are usually too narrow, and its spin splittings have had only one test against measurement (Sakano et al., arXiv:1205.3005)."}, "notes": ["The bands, and so the gap, were made self-consistent with spin–orbit coupling, with no atom moved.", "Coordinates of k are in the reciprocal axes of the conventional cell.", "The remaining notes are on the crystal's structure and ground state.", "r²SCAN puts Cu's and Ag's filled d levels too high, so such a compound's gap is typically 0.8 to 1.5 eV too narrow, and can close."], "caution": "The crystal's structure or ground state is in some doubt; see the notes after the results.", "structure": {"cell": {"a": 22.576, "b": 9.696, "c": 5.597}, "sites": [["Ag", "4b", 0.25, 0.1911, -0.0206], ["Al", "4a", 0, 0, 0.4062], ["Al", "8c", 0.0248, 0.3333, 0.4048], ["Al", "8c", 0.1064, 0.0832, 0.154], ["Al", "8c", 0.1076, 0.0839, 0.6566], ["Al", "8c", 0.1064, 0.3328, 0.9044], ["Al", "8c", 0.1756, 0.3334, 0.4053], ["O", "4b", 0.25, 0.3244, 0.378], ["O", "8c", 0.0498, 0.1572, 0.4049], ["O", "8c", 0.0498, 0.4212, 0.1408], ["O", "8c", 0.0496, 0.4214, 0.6694], ["O", "8c", 0.0555, 0.1664, 0.9044], ["O", "8c", 0.1412, -0.0001, 0.4048], ["O", "8c", 0.1459, 0.2493, 0.6596], ["O", "8c", 0.1459, 0.0026, 0.9064], ["O", "8c", 0.1453, 0.2484, 0.1504]], "relaxed_in": "r²SCAN", "starting_structure": "a calculated one from the Alexandria database"}, "values": {"r²SCAN_gap_without_the_coupling_eV": 3.64, "r²SCAN_gap_with_the_coupling_eV": 3.58, "valence_top_at": "near k = (0.17, 0, 0.67)", "conduction_bottom_at": "Γ", "valence_spin_splitting_meV": 3, "conduction_spin_splitting_meV": 0, "conduction_spin_splitting_coefficient_α_eV_Å": "under 0.05"}, "ground_state": {"method": "r²SCAN", "program": "dft", "energy_above_hull_meV_per_atom": 43, "magnetic_order": "none"}, "notes_on_the_results": {"notes": ["Without the coupling, neither edge is a threefold level that lies clear of the other bands, so no split-off energy is given.", "Spins at the valence edge: the band's two branches lie 3.4 meV apart. The edge is a valley away from the k-points at which time reversal makes them meet, so it has no linear coefficient.", "Spins at the conduction edge: the band's two branches lie within 1 meV of each other. Near Γ they have no splitting that is linear in k, or one with a coefficient under 0.05 eV Å.", "The remaining notes are on the crystal's structure and ground state.", "The crystal's relaxation moved far from the starting structure."]}, "run_times": {"this_property": ["r²SCAN+SOC single point with band energies (58 atoms, 16 k-points, with a search for the band edges over many further k-points): 2.7 min on 16 vCPUs (AMD EPYC)."]}}